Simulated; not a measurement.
{"formula": "Sr2Mg(BO3)2", "space_group": "R-3m", "property": "elastic stiffness", "method": {"name": "r²SCAN, from the stresses under small strains with the atoms relaxed, at 0 K", "program": "dft", "known_error": "In our tests of r²SCAN on semiconductors and insulators without moments, the bulk modulus was typically 6% from the measured one (167 crystals), and the shear modulus 4%, mostly too high (57)."}, "notes": ["The remaining notes are on the crystal's structure and ground state.", "The gap in r²SCAN is typically 20 to 30% too narrow, by our tests."], "caution": "Some of these results are doubtful; see the notes after them.", "structure": {"cell": {"a": 5.189, "c": 15.957}, "sites": [["Sr", "6c", 0, 0, 0.2207], ["Mg", "3a", 0, 0, 0], ["B", "6c", 0, 0, 0.4145], ["O", "18h", 0.1534, 0.8466, 0.5858]], "relaxed_in": "r²SCAN", "starting_structure": "a calculated one from the Open Quantum Materials Database"}, "values": {"bulk_modulus_GPa": null, "shear_modulus_GPa": null, "young_modulus_GPa": null, "poisson_ratio": null, "elastically_stable": null, "elastic_constants_GPa": null, "density_g_per_cm3": 4.25}, "ground_state": {"method": "r²SCAN", "program": "dft", "energy_above_hull_meV_per_atom": 14, "magnetic_order": "none"}, "notes_on_the_results": {"notes": ["A strain of about 1% moves atoms by up to 0.51 Å, and that cell ends about 12 meV per atom below the relaxed crystal. So the crystal is unstable, or only a small barrier keeps it from a lower structure, and there are no reliable elastic constants. Atoms of the site O move furthest, one of them roughly along [1−1−1], under the strain ε₁ = −0.3%, ε₂ = −0.8%, ε₆ = −0.9% (x along a and y in the plane of a and b).", "A linear fit to the stresses all the same gives, in GPa, C₁₁ = 36.9, C₁₂ = 228, C₁₃ = 9.9, C₃₃ = 140, C₄₄ = −18.8, C₁₄ = 128 (atoms relaxed under strains of about 1%, x along a and y in the plane of a and b). By those the crystal would be mechanically unstable, but such a fit can't show that it is. These numbers may be far off, and don't count as results.", "That fit includes the lower structure's stress, so its numbers aren't this crystal's.", "The remaining notes are on the crystal's structure and ground state.", "The crystal lies 14 meV per atom above another structure of this formula, a measured one (COD 2215221) in space group C2/m."]}, "run_times": {"this_property": ["r²SCAN relaxation in a fixed cell for the elastic constants, 4 runs (11 atoms, 196 k-points): from 14 s (9 steps) to 15 s (8 steps) on 16 vCPUs (AMD EPYC), summing to 58 s."]}}